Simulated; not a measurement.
{"formula": "CrCo2Pt9", "space_group": "P4/mmm", "property": "electric field gradients and quadrupole couplings", "method": {"name": "r²SCAN", "program": "dft", "known_error": "These runs use the DFT code's usual PAW data, as the ground state did."}, "notes": ["The gradients are for atoms at rest. Vzz is the tensor's principal value of largest size. A coupling is the size of eQVzz/h, for the isotope's tabulated quadrupole moment Q (Stone, IAEA, INDC(NDS)-0833, 2021). A site's number counts its element's sites in the structure's order.", "Spin–orbit coupling is left out, which can move the gradients at and beside Pt. In our tests it moved some heavy elements' by next to nothing, and Bi's in Bi₂Se₃ by over half.", "The gradients are those of the magnetic state, whose order, uneven filling of the orbitals or slight distortion can give a site a gradient or an asymmetry that the structure's symmetry forbids. Where it makes a site's atoms differ, the largest is given. An NQR line leaves out the hyperfine field of that order, which would split it.", "The remaining notes are on the crystal's structure and ground state.", "r²SCAN can give a metal moments that are too large, or that the real one lacks, and can choose the wrong order."], "caution": "Some of these results are doubtful; see the notes after them.", "values": {"sites": {"Cr": {"Vzz_1e21_V_per_m2": null}, "Co": {"Vzz_1e21_V_per_m2": -1.04, "asymmetry": 0.0, "isotope": "59Co", "quadrupole_coupling_size_MHz": 10.6, "highest_NQR_line_MHz": 2.27}, "Pt1": {"Vzz_1e21_V_per_m2": -7.78, "asymmetry": 0.0, "Vzz_axis": "along c"}, "Pt2": {"Vzz_1e21_V_per_m2": -6.57, "asymmetry": 0.07, "Vzz_axis": "at right angles to c"}, "Pt3": {"Vzz_1e21_V_per_m2": -5.29, "asymmetry": 0.0, "Vzz_axis": "along c"}, "Pt4": {"Vzz_1e21_V_per_m2": -3.92, "asymmetry": 0.16, "Vzz_axis": "at right angles to c"}}}, "structure": {"cell": {"a": 3.881, "c": 11.627}, "sites": [["Cr", "1a", 0, 0, 0], ["Co", "2g", 0, 0, 0.3344], ["Pt", "1c", 0.5, 0.5, 0], ["Pt", "2e", 0, 0.5, 0.5], ["Pt", "2h", 0.5, 0.5, 0.3347], ["Pt", "4i", 0, 0.5, 0.169]], "relaxed_in": "r²SCAN", "starting_structure": "a calculated one from the Alexandria database"}, "ground_state": {"method": "r²SCAN", "program": "dft", "energy_above_hull_meV_per_atom": null, "magnetic_order": "antiferromagnetic"}, "notes_on_the_results": {"notes": ["In 10²¹ V/m², Vzz comes out as −1.15 (asymmetry 0.00) at Cr. That isn't given as a value, since it changes much with the k-points.", "At Pt4, a coarser mesh of k-points changes the gradient by 6%.", "The gradient at Pt1, Pt2, Pt3 and Pt4 is what is left of large parts that cancel.", "At Co, a coarser mesh of k-points may change the gradient by up to a quarter, or by 0.04 × 10²¹ V/m² where it is small.", "We haven't compared a gradient at Pt1, Pt2, Pt3 and Pt4 with measurement, so the known error doesn't cover it.", "The remaining notes are on the crystal's structure and ground state.", "We don't give the energy above the hull, which is in doubt."]}, "run_times": {"this_property": ["r²SCAN single point with electric field gradients (24 atoms, 512 k-points, spin-polarised): 2.5 min on 16 vCPUs (Intel Xeon).", "r²SCAN single point with electric field gradients on a coarser k-mesh as a check (24 atoms, 324 k-points, spin-polarised): 1.9 min on 16 vCPUs (Intel Xeon).", "Together these used 69 vCPU-minutes."]}}